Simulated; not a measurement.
{"formula": "Pd2Al3", "space_group": "P-3m1", "property": "orbital make-up of the electronic states", "method": {"name": "r²SCAN, with Löwdin's projections of the states", "program": "our DFT code", "known_error": "In our tests on 61 crystals, our DFT code and VASP agreed within 0.05 eV on a centre and 1 point on a share nine times in ten, but another choice of orbitals often changes a share by 10 to 60% of itself, and typically moves a centre by 0.1 eV, or by 0.3 for an early metal's d and 0.7 for a metal's p."}, "notes": ["Our DFT code projects the states on free atoms' orbitals, made orthogonal by Löwdin's method, and our own script averages over energy, so counts and shares are approximate.", "A shell's centre is the mean energy of the middle 80% of its filled states, over all its element's atoms, and its marks are the means around their 10% and 90% points. Its count includes its share of the bonds, so a formally empty shell has one too.", "Energies are from the Fermi level, and states are counted down to −12 eV, or −17 for Al 3p. A shell may have gaps between its marks, so its centre is a mean and needn't be a level. Weight in a distant band can pull a mark far out, and the centre too.", "Densities of states are of both spins, and are converged to about 5%, except beside narrow peaks and in dips. Those at the Fermi level are averaged over about 0.1 eV, so beside a steep edge they take in its tail.", "The rest of the states lies in shells that aren't named, such as most elements' outer s, or in no orbital, as between the atoms. Most metals' empty p shells aren't projected on, so their neighbours' counts and shares take in part of that weight."], "values": {"filled_shells": {"Pd 4d": {"electrons_per_atom": 9.3, "centre_eV": -4.31, "lower_mark_eV": -6.1, "upper_mark_eV": -2.7}, "Al 3p": {"electrons_per_atom": 2.1, "centre_eV": -3.71, "lower_mark_eV": -7.5, "upper_mark_eV": -0.8}}, "states_at_the_fermi_level_per_eV_per_atom": 0.22, "mean_states_per_eV_per_atom_in_ranges_from_the_fermi_level": {"−1.5 to 0 eV": 0.34, "−0.3 to 0 eV": 0.22, "0 to 0.3 eV": 0.21, "0 to 1.5 eV": 0.2}, "shares_at_the_fermi_level_percent": {"Al 3p": 60, "Pd 4d": 23, "the rest": 17}, "states_at_the_fermi_level_per_eV_per_atom_of_its_element": {"Pd 4d": 0.13, "Al 3p": 0.22}}, "structure": {"cell": {"a": 4.223, "c": 5.149}, "sites": [["Pd", "2d", "1/3", "2/3", 0.1568], ["Al", "1a", 0, 0, 0], ["Al", "2d", "1/3", "2/3", 0.6459]], "relaxed_in": "r²SCAN", "starting_structure": "a calculated one from the Materials Project"}, "ground_state": {"method": "r²SCAN", "program": "our DFT code", "energy_above_hull_meV_per_atom": 0, "magnetic_order": "none"}, "notes_on_the_results": {"notes": ["Within 1.5 eV of the Fermi level the density of states, per eV and atom and averaged over about 0.1 eV, is highest (0.47) at −1.15 eV. Within 1.5 eV of the Fermi level it is lowest (0.19) at +0.90 eV."]}, "run_times": {"this_property": ["Our DFT code, r²SCAN single point with density of states (5 atoms, 700 k-points, 4,212-point k-mesh for the density of states): 16 s on 4 vCPUs (AMD EPYC)."]}}